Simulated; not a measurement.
{"material": "amorphous SiO₂/largely crystalline HfO₂ with an oxide layer of Dy, at 10.9×10¹⁴ cations/cm²", "family": "thinner and thicker dipole layers between amorphous silica and largely crystalline hafnia", "design": {"dopant": "Dy", "codopant": null, "share": 50, "cations": 12}, "added_cations_1e14_per_cm2": {"Dy": 10.88}, "method": "Learned potentials made this structure. NEP89 quenched the two films, and PET-MAD relaxed them, and then, with every mass set to 25 u, melted the middle of the stack at 5000 K, held it at 3200 K for 4.5 ps, cooled it to 1400 K in 9 ps and then to 100 K, and relaxed it. r²SCAN in our DFT code at 500 eV (PAW, Γ point, dipole correction) then relaxed it for up to 12 steps, towards 0.12 eV/Å. Atoms tagged 0 stayed where the potentials put them, and those tagged 2 moved as one body. The undoped stacks' and crystalline oxides' values were calculated beforehand in our DFT code, with the same PAW files. A threshold shift is the vacuum step of a blank, which is the same stack with a layer of HfO₂, less this stack's. The learned potential is poor for open 4f shells, so it melted Y in place of Dy, and only the DFT relaxation tells the two apart. There Dy is trivalent, with its 4f electrons held in the core, so their levels are left out of the gap. The blank's layer has as many cations as this one. What HSE06 adds to the blank is taken from a blank with eight. No cell was tested for whether bonds still join the silica to the hafnia.", "check_against_measurements": "At this dose the method failed its check. With La, Al and Y, mean shifts from the blank were 0.37 V off, where predicting no shift gives 0.29, though the three came out in the measured order. From the stack with no layer, which wasn't the check's zero, they were 0.20 V off. The measured values were interpolated or scaled from other doses, and the other elements and quantities are unchecked at this one. Measured with Dy alone, in other stacks: about −0.25 V from a 1 nm cap, of which an unknown share reached the interface (Van Elshocht et al., Journal of Vacuum Science and Technology B 27, 209, 2009).", "limits": "There is no silicon channel, gate metal or fixed charge, and the layer was put at the interface by hand. The potentials have no explicit long-range electrostatics. PET-MAD's energies favour large dipoles more than r²SCAN's do, so it probably exaggerates differences between layers. The slab's free faces can set its gap. The melt's height is fixed by an assumed volume for each oxide, which the added thickness mostly repeats.", "note": "This is one small glass. Its step scatters from glass to glass by 0.6 to 1.2 V, depending on the layer, so only the mean of many is a prediction. A state's shares are as our DFT code divides it among the atoms, and another division would give other shares.", "caution": "Some of these results are doubtful; see the notes after them.", "zero_of_the_shifts": "The blank only adds HfO₂ to HfO₂, which should shift nothing, yet its vacuum step lies 0.41 ± 0.05 V from that of the stack with no layer, for an unknown cause. So the zero of these shifts is unsure by about that much, and those from the blank were mostly more negative than the measured ones.", "threshold_shift_of_all_cells_V": {"mean": -0.648, "standard_error": 0.07, "cells": 127, "mean_from_the_stack_with_no_layer": -0.243}, "r2SCAN": {"vacuum_step_hafnia_less_silica_eV": -1.114, "slab_gap_eV": 3.972, "highest_filled_state_shares": {"O": 0.94, "Si": 0.01, "Hf": 0.0, "Dy": 0.05}, "lowest_empty_state_shares": {"O": 0.39, "Si": 0.0, "Hf": 0.61, "Dy": 0.0}, "threshold_shift_V": -0.663, "largest_force_left_eV_per_angstrom": 0.119, "dopants": {"Dy": {"effective_coordination_number": 5.11, "oxygen_bond_angstrom": 2.247, "share_of_its_oxygens_on_Si": 0.41, "share_of_its_oxygens_on_Hf": 0.38}}, "Si_O_Si_bridges": 41, "oxygens_on_one_Si": 13, "O_O_bonds": 0}, "structure_from_the_learned_potentials": {"cell_angstrom": [10.5, 10.5, 31.0], "elements": "O Si O Si O O O O O O Si O Si O O O O Si O Si O O O Si O O Si O O O O Si Si Si O O Si O Si O O O O O O O Si Si Si O Si O Si Si O Si O O O O Si O Si Si O O O O O O Si O O Hf O O O O O O O Hf O O Hf O O Hf Hf Hf Hf O O O O O Hf O O O O O Hf O Hf Hf Hf O Hf O Hf Hf O O O Hf O Hf Hf O O O O Hf O O O O O O Hf O O Hf O O Hf O O Hf Hf O O O O O O O O O Dy O Dy O Dy O Dy O O Dy O O Dy O Dy Dy Dy O Dy Dy Dy O O O", "tags": "100011000101101101011011100110011111000111001110001001111000010000000100112112122211122211122211212112212121122112112112212212222112221121122211111111111111111111111111111111", "positions_angstrom": [[1.376, 3.196, 10.501], [8.499, 0.38, 6.595], [6.005, 5.307, 8.188], [9.253, 5.872, 7.13], [0.7, 4.374, 12.803], [7.047, 3.456, 9.935], [2.183, 1.842, 8.376], [8.112, 10.235, 8.039], [0.698, 2.908, 6.456], [6.519, 9.069, 9.699], [9.8, 2.844, 7.303], [0.156, 6.66, 10.513], [1.005, 1.942, 9.517], [5.594, 0.103, 7.569], [1.171, 8.209, 12.511], [9.623, 2.374, 13.284], [1.512, 9.627, 8.045], [4.519, 9.454, 14.547], [10.091, 1.973, 8.639], [9.24, 7.241, 9.942], [4.451, 4.318, 9.951], [7.318, 10.379, 5.583], [6.278, 1.066, 9.779], [4.479, 5.3, 11.254], [8.626, 1.111, 10.623], [7.854, 5.862, 6.298], [1.434, 7.113, 6.281], [9.72, 10.336, 12.588], [2.285, 8.337, 10.059], [1.994, 0.681, 6.016], [9.397, 4.352, 7.669], [9.589, 0.845, 13.897], [9.781, 0.066, 10.993], [1.958, 3.596, 12.008], [0.561, 3.047, 15.967], [4.881, 7.944, 14.987], [5.011, 2.874, 6.381], [5.503, 6.865, 6.08], [4.252, 7.87, 6.088], [7.896, 6.66, 10.623], [0.345, 0.444, 14.841], [0.709, 0.625, 10.46], [9.069, 6.907, 8.394], [4.816, 9.271, 5.372], [9.846, 8.882, 10.421], [4.776, 9.854, 18.03], [7.446, 5.726, 11.951], [2.5, 8.381, 8.437], [2.096, 2.129, 6.772], [8.59, 2.023, 6.573], [7.2, 1.991, 10.714], [5.71, 4.23, 5.799], [5.738, 3.947, 9.064], [0.998, 7.985, 10.989], [8.588, 4.582, 12.063], [9.63, 3.991, 13.166], [3.176, 4.746, 12.093], [1.685, 7.072, 7.901], [0.053, 6.23, 6.163], [9.991, 10.393, 6.289], [1.025, 9.971, 6.515], [2.403, 2.29, 12.768], [6.66, 10.376, 8.751], [6.28, 5.552, 6.587], [3.852, 8.416, 7.555], [5.303, 1.534, 5.499], [3.381, 3.003, 6.346], [5.571, 2.79, 7.925], [1.128, 8.597, 5.686], [4.44, 6.89, 11.164], [5.718, 0.02, 5.946], [2.946, 6.941, 5.595], [3.126, 1.702, 16.778], [6.466, 6.501, 21.462], [6.449, 9.212, 23.808], [6.286, 5.159, 15.097], [10.484, 8.124, 20.294], [6.447, 3.965, 23.809], [9.995, 0.26, 19.716], [8.2, 3.639, 25.62], [8.199, 8.89, 25.621], [4.697, 5.08, 24.103], [9.878, 5.488, 19.754], [1.195, 10.468, 21.935], [10.137, 1.292, 21.503], [9.948, 9.213, 23.804], [1.206, 1.197, 25.568], [8.198, 10.328, 24.094], [1.035, 4.124, 20.3], [2.898, 1.216, 21.552], [8.23, 4.152, 19.862], [9.951, 1.239, 23.613], [4.7, 1.197, 25.567], [2.945, 3.966, 23.81], [2.827, 4.122, 15.196], [10.042, 7.296, 15.564], [4.699, 10.327, 24.095], [4.645, 10.408, 21.88], [1.196, 3.637, 25.628], [6.559, 10.458, 19.974], [6.85, 2.91, 20.703], [6.448, 6.489, 23.618], [2.948, 7.743, 25.199], [8.224, 5.318, 21.877], [2.948, 2.49, 25.195], [4.869, 3.997, 20.28], [9.948, 2.493, 25.196], [0.951, 2.956, 18.666], [8.343, 9.387, 20.045], [1.194, 8.89, 25.622], [1.198, 5.078, 24.102], [9.866, 6.621, 21.509], [2.944, 9.897, 14.575], [2.951, 1.243, 23.607], [8.28, 0.364, 21.904], [1.309, 9.394, 19.482], [4.694, 3.637, 25.623], [4.554, 9.395, 19.891], [4.928, 1.205, 17.227], [9.951, 3.962, 23.809], [8.191, 1.2, 25.565], [0.943, 5.388, 21.922], [1.204, 6.45, 25.571], [1.197, 10.329, 24.094], [8.135, 7.864, 21.386], [2.953, 6.493, 23.615], [2.947, 9.218, 23.813], [9.948, 6.489, 23.618], [8.2, 6.449, 25.573], [8.099, 5.908, 17.172], [6.341, 1.215, 21.51], [6.446, 1.24, 23.609], [4.699, 8.887, 25.621], [6.449, 7.741, 25.2], [4.3, 5.567, 17.102], [9.626, 3.042, 20.77], [9.948, 7.745, 25.197], [4.518, 2.394, 21.423], [4.946, 5.224, 21.925], [6.446, 2.492, 25.193], [8.2, 5.079, 24.1], [4.698, 6.446, 25.577], [2.964, 4.444, 19.791], [6.463, 5.265, 19.706], [1.11, 8.802, 17.642], [1.349, 5.741, 17.519], [4.9, 2.988, 18.451], [9.292, 4.815, 14.494], [8.286, 3.234, 18.132], [5.598, 7.855, 20.423], [1.091, 8.702, 14.646], [7.305, 6.989, 12.962], [6.39, 1.38, 14.183], [6.769, 2.103, 12.223], [7.962, 6.535, 15.113], [5.3, 9.823, 13.122], [0.866, 5.261, 15.35], [6.143, 2.404, 16.122], [2.927, 8.185, 19.553], [2.939, 7.284, 17.42], [1.422, 2.542, 21.519], [5.972, 5.024, 11.922], [2.124, 1.838, 14.842], [2.837, 0.297, 19.796], [9.852, 7.049, 17.838], [9.982, 2.082, 17.45], [5.913, 8.38, 11.604], [5.203, 0.101, 15.504], [4.253, 5.78, 14.806], [2.781, 3.812, 17.51], [6.398, 4.418, 17.105], [2.332, 6.991, 15.25], [8.464, 8.658, 18.331], [8.261, 0.592, 14.722]]}, "structure_after_r2SCAN": {"cell_angstrom": [10.5, 10.5, 31.0], "elements": "O Si O Si O O O O O O Si O Si O O O O Si O Si O O O Si O O Si O O O O Si Si Si O O Si O Si O O O O O O O Si Si Si O Si O Si Si O Si O O O O Si O Si Si O O O O O O Si O O Hf O O O O O O O Hf O O Hf O O Hf Hf Hf Hf O O O O O Hf O O O O O Hf O Hf Hf Hf O Hf O Hf Hf O O O Hf O Hf Hf O O O O Hf O O O O O O Hf O O Hf O O Hf O O Hf Hf O O O O O O O O O Dy O Dy O Dy O Dy O O Dy O O Dy O Dy Dy Dy O Dy Dy Dy O O O", "tags": "100011000101101101011011100110011111000111001110001001111000010000000100112112122211122211122211212112212121122112112112212212222112221121122211111111111111111111111111111111", "positions_angstrom": [[1.399, 3.171, 10.507], [8.499, 0.38, 6.595], [6.005, 5.307, 8.188], [9.253, 5.872, 7.13], [0.773, 4.306, 12.817], [7.053, 3.449, 9.922], [2.183, 1.842, 8.376], [8.112, 10.235, 8.039], [0.698, 2.908, 6.456], [6.537, 9.064, 9.698], [9.8, 2.844, 7.303], [0.18, 6.629, 10.504], [1.008, 1.929, 9.518], [5.594, 0.103, 7.569], [1.171, 8.147, 12.524], [9.706, 2.297, 13.249], [1.512, 9.627, 8.045], [4.631, 9.35, 14.462], [10.091, 1.973, 8.639], [9.264, 7.221, 9.943], [4.462, 4.313, 9.959], [7.318, 10.379, 5.583], [6.267, 1.064, 9.775], [4.508, 5.293, 11.26], [8.62, 1.085, 10.59], [7.854, 5.862, 6.298], [1.434, 7.113, 6.281], [9.708, 10.275, 12.539], [2.29, 8.33, 10.06], [1.994, 0.681, 6.016], [9.397, 4.352, 7.669], [9.68, 0.766, 13.861], [9.774, 0.038, 10.952], [2.024, 3.545, 12.002], [0.708, 2.904, 15.96], [4.995, 7.806, 14.739], [5.011, 2.874, 6.381], [5.503, 6.865, 6.08], [4.252, 7.87, 6.088], [7.928, 6.622, 10.628], [0.46, 0.328, 14.753], [0.706, 0.601, 10.439], [9.069, 6.907, 8.394], [4.816, 9.271, 5.372], [9.851, 8.849, 10.398], [4.969, 9.719, 18.045], [7.511, 5.676, 11.96], [2.5, 8.381, 8.437], [2.096, 2.129, 6.772], [8.59, 2.023, 6.573], [7.203, 1.981, 10.703], [5.71, 4.23, 5.799], [5.738, 3.947, 9.064], [1.018, 7.948, 10.995], [8.651, 4.529, 12.067], [9.699, 3.916, 13.157], [3.216, 4.724, 12.099], [1.685, 7.072, 7.901], [0.053, 6.23, 6.163], [9.991, 10.393, 6.289], [1.025, 9.971, 6.515], [2.515, 2.238, 12.73], [6.66, 10.376, 8.751], [6.28, 5.552, 6.587], [3.852, 8.416, 7.555], [5.303, 1.534, 5.499], [3.381, 3.003, 6.346], [5.571, 2.79, 7.925], [1.128, 8.597, 5.686], [4.464, 6.878, 11.132], [5.718, 0.02, 5.946], [2.946, 6.941, 5.595], [3.268, 1.539, 16.728], [6.633, 6.302, 21.452], [6.632, 9.024, 23.801], [6.432, 5.045, 15.096], [10.646, 7.954, 20.296], [6.63, 3.777, 23.802], [10.185, 0.098, 19.707], [8.383, 3.451, 25.613], [8.382, 8.702, 25.614], [4.88, 4.891, 24.096], [10.049, 5.314, 19.737], [1.375, 10.288, 21.932], [10.322, 1.12, 21.501], [10.131, 9.025, 23.798], [1.389, 1.009, 25.561], [8.381, 10.14, 24.088], [1.218, 3.954, 20.295], [3.078, 1.03, 21.549], [8.401, 3.963, 19.851], [10.134, 1.05, 23.607], [4.883, 1.009, 25.56], [3.128, 3.778, 23.803], [2.949, 3.975, 15.17], [10.194, 7.14, 15.593], [4.882, 10.139, 24.089], [4.821, 10.222, 21.865], [1.379, 3.449, 25.621], [6.747, 10.257, 19.989], [7.023, 2.708, 20.66], [6.631, 6.301, 23.611], [3.131, 7.555, 25.192], [8.404, 5.122, 21.867], [3.13, 2.302, 25.188], [5.034, 3.811, 20.264], [10.132, 2.304, 25.189], [1.129, 2.787, 18.653], [8.54, 9.208, 20.058], [1.377, 8.702, 25.615], [1.381, 4.89, 24.095], [10.033, 6.429, 21.501], [3.062, 9.79, 14.524], [3.134, 1.055, 23.601], [8.469, 0.177, 21.9], [1.475, 9.221, 19.473], [4.877, 3.449, 25.616], [4.726, 9.22, 19.886], [5.07, 1.054, 17.193], [10.134, 3.774, 23.802], [8.374, 1.012, 25.558], [1.116, 5.203, 21.915], [1.387, 6.262, 25.565], [1.38, 10.141, 24.088], [8.3, 7.66, 21.362], [3.136, 6.305, 23.608], [3.13, 9.029, 23.806], [10.131, 6.301, 23.611], [8.383, 6.261, 25.566], [8.241, 5.759, 17.176], [6.522, 1.028, 21.5], [6.629, 1.052, 23.602], [4.882, 8.699, 25.614], [6.632, 7.553, 25.193], [4.445, 5.412, 17.043], [9.8, 2.86, 20.761], [10.132, 7.557, 25.19], [4.697, 2.2, 21.389], [5.126, 5.014, 21.922], [6.629, 2.304, 25.186], [8.383, 4.891, 24.093], [4.881, 6.258, 25.57], [3.136, 4.28, 19.759], [6.633, 5.083, 19.694], [1.253, 8.648, 17.63], [1.489, 5.558, 17.504], [5.042, 2.829, 18.416], [9.392, 4.706, 14.51], [8.461, 3.075, 18.105], [5.716, 7.659, 20.464], [1.218, 8.572, 14.679], [7.424, 6.924, 12.986], [6.472, 1.258, 14.148], [6.815, 2.115, 12.22], [8.101, 6.431, 15.119], [5.408, 9.823, 13.06], [0.993, 5.112, 15.344], [6.245, 2.274, 16.076], [3.085, 8.017, 19.525], [3.046, 7.079, 17.431], [1.606, 2.358, 21.49], [6.006, 5.028, 11.929], [2.245, 1.716, 14.798], [3.0, 0.113, 19.794], [9.984, 6.878, 17.845], [10.148, 1.918, 17.46], [5.99, 8.309, 11.61], [5.343, -0.089, 15.495], [4.389, 5.635, 14.776], [2.931, 3.636, 17.478], [6.542, 4.269, 17.086], [2.468, 6.857, 15.268], [8.624, 8.504, 18.337], [8.365, 0.538, 14.715]]}, "notes_on_the_results": {"known_limit": "Where our DFT code holds a lanthanide's 4f shell in the core, it uses pslibrary's PAW files with an added f projector. That projector was set by agreement with VASP, so a repeat in VASP isn't wholly independent. "}, "run_times": ["melt and quench of 2 cells with the learned potential PET-MAD, 64 runs (174 atoms): 2,479 to 5,408 s each on 4 vCPUs (AMD EPYC, Intel Xeon).", "r²SCAN relaxation in our DFT code, 127 runs (174 atoms): 151 to 1,354 s each on 16 vCPUs (AMD EPYC, Intel Xeon).", "HSE06 single point in our DFT code, 4 runs (174 atoms): 646 to 1,273 s each on 16 vCPUs (AMD EPYC, Intel Xeon)."]}